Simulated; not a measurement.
{"formula": "Rb3Mn2Cl7", "space_group": "I4/mmm", "property": "magnetic ordering temperature, exchange couplings and magnons", "method": {"name": "r²SCAN+U+rVV10 (U = 1.7 eV on Mn) fit to collinear orders' energies, with a classical Monte Carlo", "program": "The DFT code and UppASD 6.0.2", "known_error": "On oxides and fluorides with a U it was mostly too low, and came within a quarter of the measured ordering temperature for 7 of 9 in our first test but only 1 of 11 in a second, where it gave 0.1 to 2 times the measured one, and it was far too high for a ferromagnetic iodide."}, "notes": ["The couplings are from the energies of collinear orders, with the relaxed crystal held. 13 runs were made, in cells of up to 24 atoms. The k-meshes have 15 to 25 points.", "The Curie–Weiss temperature is much rougher than an ordering temperature, and can have the wrong sign where couplings compete.", "A coupling's neighbours are the number of such pairs that an atom of its first site has, on average.", "With the same couplings, quantum spins S would have mean-field and Curie–Weiss temperatures (S + 1)/S times as large as these classical ones.", "With a U the couplings and magnons may still be too strong. Classical spins order too low, which can hide that in the temperature.", "The remaining notes are on the crystal's structure and ground state.", "In our tests on five chlorides and bromides, the gap in r²SCAN with a U was up to 1.5 eV too narrow.", "r²SCAN+U+rVV10 can choose the wrong magnetic order, or give one to a crystal that really has none."], "caution": "Some of these results are doubtful; see the notes after them.", "structure": {"cell": {"a": 5.03, "c": 26.048}, "sites": [["Rb", "2a", 0, 0, 0], ["Rb", "4e", 0, 0, 0.1815], ["Mn", "4e", 0, 0, 0.4015], ["Cl", "2b", 0, 0, 0.5], ["Cl", "4e", 0, 0, 0.3057], ["Cl", "8g", 0, 0.5, 0.0947]], "relaxed_in": "r²SCAN+U+rVV10 (U = 1.7 eV on Mn)", "starting_structure": "a calculated one from the Materials Project"}, "values": {"neel_temperature_K": 66, "mean_field_temperature_K": 128, "curie_weiss_temperature_K": -153, "model_keeps_the_order": true, "magnon_bandwidth_meV": 13, "fastest_magnon_speed_km_per_s": 6.6, "mean_spins_with_what_they_induce_μB": {"Mn": 5.0}, "chief_couplings": [{"pair": "Mn–Mn", "distance_Å": 5.03, "neighbours": 4, "spins": "opposed", "J_meV": -7.58}, {"pair": "Mn–Mn", "distance_Å": 5.13, "neighbours": 1, "spins": "opposed", "J_meV": -6.0}, {"pair": "Mn–Mn", "distance_Å": 7.11, "neighbours": 4, "spins": "parallel", "J_meV": -0.36}, {"pair": "Mn–Mn", "distance_Å": 7.19, "neighbours": 4, "spins": "parallel", "J_meV": -0.46}]}, "measured": ["The measured magnetic order is antiferromagnetic, each moment antiparallel to its five nearest neighbours, by neutron diffraction, on a single crystal (Gurewitz et al., Physical Review B, 1976).", "A real order can be non-collinear, or repeat over a longer distance than any of the few arrangements that are calculated.", "Measured: Néel temperature 64.5 K (Sr3Ti2O7 type, three-dimensional ordering, approximate)."], "ground_state": {"method": "r²SCAN+U+rVV10", "program": "dft", "energy_above_hull_meV_per_atom": 0, "magnetic_order": "antiferromagnetic"}, "notes_on_the_results": {"notes": ["They are fitted to E = −Σ J e·e over pairs of unit vectors, so a positive J favours parallel spins. There are 6 couplings, out to 8.8 Å, which take in those of longer bonds. Of the couplings, 2 are too small to tell from none, and taken as none. The fit misses the energies by 0.07 meV per spin, where those energies span 36 meV per spin.", "All of one atom's couplings add up to: Mn +33.1 meV. In such a sum each counts as positive where it favours this order. In the model, parallel spins lie 36 meV per spin above this order, with the structure held.", "In the model this order is stable against every small turn, so no spiral, canting or other order lies lower.", "In one direction its order has next to no stiffness, since its layers or chains are hardly coupled or since couplings cancel, and a lone layer or chain of such spins never quite orders. So the Monte Carlo's figure is only an estimate: the temperature at which the order spreads across the finite sample that was simulated, or across one of its layers. Whether and where the real crystal orders would depend on its anisotropy and on quantum fluctuations, which are left out.", "The magnons are from linear spin-wave theory without anisotropy. The long waves' speed in the slowest direction couldn't be settled.", "The remaining notes are on the crystal's structure and ground state.", "Learned potentials relaxed some other structures of this formula and put them higher, and DFT didn't calculate them, so one may still be lower."]}, "run_times": {"this_property": ["r²SCAN+U+rVV10 single point, 11 runs (24 atoms, spin-polarised): from 8 s (15 k-points) to 19 s (24 k-points) on 16 vCPUs, summing to 2.2 min.", "r²SCAN+U+rVV10 single point, 2 runs (12 atoms, 25 k-points, spin-polarised): 8 to 12 s each on 4 vCPUs (AMD EPYC).", "UppASD, classical Heisenberg Monte Carlo temperature scan with the model's ground state and spin waves (4 spins and 26 couplings per cell, supercells of some thousands of spins): 32 s on 16 vCPUs (AMD EPYC).", "Together these used 46 vCPU-minutes."]}}